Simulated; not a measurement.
{"formula": "LiScHfS4", "space_group": "Imma", "property": "relaxed structure and formation energy", "method": {"name": "r²SCAN", "program": "dft", "known_error": "On compounds other than oxides and halides in our tests, it missed measured formation enthalpies by 0.06 eV per atom and volumes by 1.6% on average. Its competing phases and elements may have used any of our builds. Put on one zero, their energies agreed within 0.13 meV per atom in nine of ten, but about one magnetic run in fifty ended in another state."}, "notes": ["A learned potential took the relaxation's first steps, and DFT finished it. No distortion of lower symmetry was looked for, except any that an order of spins or orbitals brings, so the crystal may be unstable against one.", "The values with spin–orbit coupling rest on a further run, with no atom moved. All the others leave it out.", "The hull is built from a list of measured and predicted phases of these elements, in the same method. Most of those were relaxed by a learned potential and then loosely by DFT, which in a few left the potential's cell as it was.", "In our tests the cohesive energies of 22 transition metals missed by 0.4 eV per atom on average, and a compound carries its elements' errors in proportion.", "A label such as S1 counts that element's sites, in the structure's order.", "Our list of phases has no other structure of this formula, so none was compared.", "The gap in r²SCAN is typically 20 to 30% too narrow, by our tests."], "values": {"formation_energy_eV_per_atom": -1.938, "energy_above_hull_meV_per_atom": 0, "cohesive_energy_eV_per_atom": 5.34, "band_gap_eV": 1.57, "gap_is_direct": true, "least_direct_gap_eV": 1.57, "density_g_per_cm3": 4.02, "volume_Å3_per_atom": 21.18, "magnetic_order": "none", "formation_energy_with_spin_orbit_eV_per_atom": -1.937, "band_gap_with_spin_orbit_eV": 1.52, "least_direct_gap_with_spin_orbit_eV": 1.52, "dimensions_of_bonding": 3, "is_polar": false, "nearest_neighbours_Å": {"Li–S": 2.41, "Hf–S": 2.53, "Sc–S": 2.58}, "neighbours": {"Li": "4 S (2 at 2.41 and 2 at 2.46 Å) [LiS₄ tetrahedron]", "Sc": "6 S (4 at 2.58 and 2 at 2.60 Å) [ScS₆ octahedron, angles 85 to 95°]", "Hf": "6 S (2 at 2.53 and 4 at 2.56 Å) [HfS₆ octahedron, angles 86 to 94°]", "S1": "1 Li at 2.46 Å, 2 Hf at 2.56 Å and 1 Sc at 2.60 Å", "S2": "1 Li at 2.41 Å, 1 Hf at 2.53 Å and 2 Sc at 2.58 Å"}, "shortest_distances_of_other_pairs_Å": {"Hf–Hf": 3.73, "Sc–Hf": 3.74, "Sc–Sc": 3.75}, "lowest_mixture_of_other_formulas": [{"formula": "Li3Sc3HfS8", "space_group": "R-3m", "share_of_atoms": 0.714, "formation_energy_eV_per_atom": -1.981, "structure_is_from": "Alexandria"}, {"formula": "HfS2", "space_group": "P-3m1", "share_of_atoms": 0.286, "formation_energy_eV_per_atom": -1.804, "structure_is_from": "the Materials Project"}], "energy_above_that_mixture_meV_per_atom": -8}, "structure": {"cell": {"a": 7.458, "b": 7.504, "c": 10.598}, "sites": [["Li", "4e", 0, 0.25, 0.6198], ["Sc", "4a", 0, 0, 0], ["Hf", "4c", 0.25, 0.25, 0.25], ["S", "8h", 0, 0.0162, 0.2455], ["S", "8i", 0.2365, 0.25, 0.0112]], "relaxed_in": "r²SCAN", "before_relaxation": {"source": "a calculated one from the Alexandria database", "space_group": "Imma", "cell": {"a": 7.473, "b": 7.538, "c": 10.627}, "sites": [["Li", "4e", 0, 0.25, 0.6199], ["Sc", "4a", 0, 0, 0], ["Hf", "4c", 0.25, 0.25, 0.25], ["S", "8h", 0, 0.0166, 0.2457], ["S", "8i", 0.2361, 0.25, 0.0112]]}}, "notes_on_the_results": {"notes": ["Through its 4 S, Li shares corners with 6 Sc and 6 Hf. Through its 6 S, Sc shares edges with 2 Sc and 4 Hf, and corners with 6 Li. Through its 6 S, Hf shares edges with 4 Sc and 2 Hf, and corners with 6 Li.", "The formation energy is relative to bcc Li, hcp Sc (ferromagnetic in r²SCAN, unlike the real metal; the moments lower that metal by about 40 meV per Sc atom), hcp Hf and orthorhombic S₈.", "The relaxed crystal is itself among the listed phases, one from Alexandria.", "No moments survive from a start with parallel spins.", "The band gap is direct, at Γ."]}, "run_times": {"relaxation_and_ground_state": ["The learned potential PET-MAD, first guess at the structure, which DFT may not use (14 atoms): 13 s on 4 vCPUs (AMD EPYC).", "r²SCAN single point, 3 runs (14 atoms): from 7 s (3×3×3 k-mesh, spin-polarised) to 13 s (5×5×5 k-mesh) on 4 vCPUs, summing to 29 s.", "r²SCAN relaxation (14 atoms, 3×3×3 k-mesh, 4 steps): 7 s on 4 vCPUs (AMD EPYC).", "r²SCAN single point with band energies (14 atoms, 3×3×3 k-mesh, bands at 54 k-points): 8 s on 16 vCPUs (AMD EPYC).", "r²SCAN single point with band energies (14 atoms, 3×3×3 k-mesh, bands at 4 k-points): 9 s on 4 vCPUs (Intel Xeon).", "r²SCAN+SOC single point with band energies (14 atoms, 3×3×3 k-mesh, bands at 9 k-points): 8 s on 16 vCPUs (AMD EPYC).", "Together these used 8.1 vCPU-minutes."]}}